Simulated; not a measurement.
{"formula": "Sr2Rh5Cu12", "space_group": "R-3m", "property": "magnetic ground state among collinear orders", "method": {"name": "r²SCAN", "program": "dft", "known_error": "On metals with no moment on V to Ni or in an f shell in our tests, it told rightly whether a magnet has a net moment or is an antiferromagnet in 4 of 7, gave moments to 7 of 18 that have no magnetic order, and made weak magnets' moments several times too large. Its competing phases and elements may have used any of our builds. Put on one zero, their energies agreed within 0.13 meV per atom in nine of ten, but about one magnetic run in fifty ended in another state."}, "notes": ["The moments are spins alone, and a site's is that within a sphere whose radius is about 0.4 of its atom's shortest bond.", "A label such as Rh1 counts that element's sites, in the structure's order."], "caution": "Some of these results are doubtful; see the notes after them.", "structure": {"cell": {"a": 8.722, "c": 12.819}, "sites": [["Sr", "6c", 0, 0, 0.3405], ["Rh", "6c", 0, 0, 0.0978], ["Rh", "9d", 0.5, 0, 0.5], ["Cu", "18f", 0.289, 0, 0], ["Cu", "18h", 0.1658, 0.8342, 0.1749]], "relaxed_in": "r²SCAN", "starting_structure": "a calculated one from the Alexandria database"}, "values": {"magnetic_order": "ferromagnetic", "kind_of_order_is_decided_in_this_method": false, "net_moment_μB_per_formula_unit": 0.84, "magnetisation_T": 0.035, "site_moments_μB": {"Rh1": 0.29, "Rh2": 0.08}, "spin_polarisation_at_fermi_level_percent": -16, "list_of_orders": [{"order": "parallel spins", "energy_meV_per_magnetic_atom": 0}, {"order": "spins opposed in 1/3 of the Rh1–Rh1 pairs at 5.34 Å", "energy_meV_per_magnetic_atom": 0.6}, {"order": "spins opposed in 2/3 of the Rh1–Rh1 pairs at 5.34 Å (0.2 μB on Rh)", "energy_meV_per_magnetic_atom": 4.8}, {"order": "no moments", "energy_meV_per_magnetic_atom": 6.0}]}, "ground_state": {"method": "r²SCAN", "program": "dft", "energy_above_hull_meV_per_atom": 26}, "notes_on_the_results": {"notes": ["By their coarse meshes of k-points, the list's energies can be several meV off.", "The polarisation is averaged over about 0.1 eV, and is negative since it favours the minority spin.", "The magnetic order is undecided, since the lowest states are too close to rank with confidence. One of them has opposed spins and no net moment, and the values are for another. DFT often gives a metal weak moments that the real one lacks, so this one's may not be real.", "This is the lowest state found from nine collinear starts. The list's distances and energies, per magnetic atom, are from rougher runs with fewer k-points, on the structure relaxed from parallel spins. With the full k-points, and relaxed only where that promised a gain, the best other state lies 1.5 meV per magnetic atom higher. The atoms that count as magnetic here are 2/5 of the Rh."]}}